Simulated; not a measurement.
{"formula": "CuMoO4", "space_group": "Cmcm", "property": "magnetic ground state among collinear orders", "method": {"name": "r²SCAN", "program": "dft", "known_error": "On insulators without a U in our tests, it told rightly whether a magnet has a net moment or is an antiferromagnet in 124 of 135, missed measured ordered moments by 0.4 μB on average, and gave an order to 9 of 22 that really have none. Its competing phases and elements may have used any of our builds. Put on one zero, their energies agreed within 0.13 meV per atom in nine of ten, but about one magnetic run in fifty ended in another state."}, "notes": ["The moments are spins alone, and a site's is that within a sphere whose radius is about 0.4 of its atom's shortest bond.", "A label such as O2 counts that element's sites, in the structure's order."], "caution": "Some of these results are doubtful; see the notes after them.", "structure": {"cell": {"a": 5.631, "b": 9.238, "c": 5.889}, "sites": [["Cu", "4a", 0, 0, 0], ["Mo", "4c", 0, 0.3624, 0.25], ["O", "8f", 0, 0.2532, 0.0155], ["O", "8g", 0.2323, 0.9792, 0.25]], "relaxed_in": "r²SCAN", "starting_structure": "a calculated one from the Open Quantum Materials Database"}, "values": {"magnetic_order": "antiferromagnetic", "kind_of_order_is_decided_in_this_method": true, "net_moment_μB_per_formula_unit": 0.0, "site_moments_μB": {"Cu": [0.7, -0.7], "O2": [0.11, -0.11, 0.0]}, "list_of_orders": [{"order": "the ground state's order (spins opposed in half of the Cu–Cu pairs at 2.94 Å and half at 5.41 Å)", "energy_meV_per_magnetic_atom": -4.1}, {"order": "spins opposed in half of the Cu–Cu pairs at 2.94 Å and none at 5.41 Å", "energy_meV_per_magnetic_atom": -3.6}, {"order": "spins opposed in half of the Cu–Cu pairs at 2.94 Å and all at 5.41 Å", "energy_meV_per_magnetic_atom": -3.3}, {"order": "spins opposed in none of the Cu–Cu pairs at 2.94 Å and half at 5.41 Å", "energy_meV_per_magnetic_atom": -0.6}, {"order": "parallel spins", "energy_meV_per_magnetic_atom": 0}, {"order": "spins opposed in all of the Cu–Cu pairs at 2.94 Å and half at 5.41 Å", "energy_meV_per_magnetic_atom": 2.1}]}, "ground_state": {"method": "r²SCAN", "program": "dft", "energy_above_hull_meV_per_atom": 44}, "notes_on_the_results": {"notes": ["By their coarse meshes of k-points, the list's energies can be several meV off.", "Started from a learned potential's guess instead, DFT relaxes the crystal into another form, with space group Cmcm and 13.01 Å³ per atom, which is 9 meV per atom lower. That form is antiferromagnetic, with moments of up to 0.67 μB within atomic spheres.", "The crystal lies 44 meV per atom above another structure of this formula, a measured one (COD 1535336) in space group P-1.", "Spins are opposed in half of the Cu–Cu pairs at 2.94 Å. The spins form (111) layers 1.9 Å apart, two up and two down.", "This is the lowest state found from ten collinear starts. The list's distances and energies, per Cu, are from rougher runs with fewer k-points, on the structure relaxed from parallel spins. With the two compared states relaxed and with the full k-points, this state lies 4.4 meV per Cu below parallel spins. The list leaves out further states, from +1.0 up.", "Without a U, the gap in r²SCAN of a compound with moments on an open d shell can be several times too narrow."]}}